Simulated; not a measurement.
{"formula": "Ti4PdC2", "space_group": "Cmcm", "property": "electric field gradients and quadrupole couplings", "method": {"name": "r²SCAN", "program": "our DFT code", "known_error": "In our tests on 74 crystals, 83 quadrupole couplings of various elements lay typically 10% from the measured ones, and within 25% four times in five, though small ones can be far off."}, "notes": ["The gradients are for atoms at rest. Vzz is the tensor's principal value of largest size. A coupling is the size of eQVzz/h, for the isotope's tabulated quadrupole moment Q (Stone, IAEA, INDC(NDS)-0833, 2021). A site's number counts its element's sites in the structure's order.", "The gradient at Pd is what is left of large parts that cancel. In our repeats of gradients over 0.3 × 10²¹ V/m² that passed our other checks, our DFT code's and VASP's sizes differed by over a quarter at 3 of 36 sites of Pd and 12 of 55 of Pt."], "caution": "Some of these results are doubtful; see the notes after them.", "structure": {"cell": {"a": 3.107, "b": 10.494, "c": 11.19}, "sites": [["Ti", "4a", 0, 0, 0], ["Ti", "4c", 0, 0.4214, 0.25], ["Ti", "8f", 0, 0.2622, 0.6046], ["Pd", "4c", 0, 0.1097, 0.25], ["C", "8f", 0, 0.3652, 0.0593]], "relaxed_in": "r²SCAN", "starting_structure": "a calculated one from the Alexandria database"}, "values": {"sites": {"Ti1": {"Vzz_1e21_V_per_m2": 7.0, "asymmetry": 0.1, "Vzz_axis": "at 87° to its shortest bond (to C)", "isotope": "49Ti", "quadrupole_coupling_size_MHz": 41.8, "highest_NQR_line_MHz": 8.95}, "Ti2": {"Vzz_1e21_V_per_m2": -4.61, "asymmetry": 0.41, "Vzz_axis": "along c", "isotope": "49Ti", "quadrupole_coupling_size_MHz": 27.5, "highest_NQR_line_MHz": 5.8}, "Ti3": {"Vzz_1e21_V_per_m2": 0.97, "asymmetry": 0.34, "Vzz_axis": "at 54° to its shortest bond (to C)", "isotope": "49Ti", "quadrupole_coupling_size_MHz": 5.77, "highest_NQR_line_MHz": 1.22}, "Pd": {"Vzz_1e21_V_per_m2": -11.9, "asymmetry": 0.46, "isotope": "105Pd", "quadrupole_coupling_size_MHz": 189, "highest_NQR_line_MHz": 54.6}, "C": {"Vzz_1e21_V_per_m2": -0.24, "asymmetry": 0.84}}}, "ground_state": {"method": "r²SCAN", "program": "our DFT code", "energy_above_hull_meV_per_atom": 52, "magnetic_order": "none"}, "notes_on_the_results": {"notes": ["At Pd and C, a coarser mesh of k-points may change the gradient by up to a quarter, or by 0.04 × 10²¹ V/m² where it is small.", "Where the asymmetry is near 1, Vzz's sign and axis say little."]}, "run_times": {"this_property": ["Our DFT code, r²SCAN single point with electric field gradients, 2 runs (14 atoms): 13 s (576 k-points) and 17 s (960 k-points) on 16 vCPUs."]}}